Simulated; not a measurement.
{"formula": "MnS3O9", "space_group": "Cc", "property": "infrared spectrum", "method": {"name": "r²SCAN+U (U = 1.7 eV on Mn), from the harmonic vibrations at Γ and the Born charges, with those charges from Berry phases, and with the electronic permittivity in HSE06", "program": "dft", "known_error": "In our tests of r²SCAN on 200 measured infrared and Raman lines of 41 crystals, half of the frequencies were within 1.6% and nine in ten within 7%, soft ones worst, but no intensity was compared with a measurement; none of those tests was on a magnet."}, "notes": ["In our tests HSE06's electronic permittivity was 5% below the measured one in MnO, and 7 to 25% below PBEsol+U's in four oxides.", "By symmetry, the optical modes are 37A′ + 38A″, seen in both Raman and infrared spectra.", "Only a few kinds of bond are examined in naming a mode's motion, so it may also stretch others.", "The lines are at their harmonic, transverse frequencies. Stability away from Γ wasn't calculated. Intensities are areas, averaged over directions and for a mole of the formula as it's written. A relative one has the largest as 100. Brackets give the direction of the field that is absorbed. Only the main shares of the kinetic energy are given.", "The remaining notes are on the crystal's structure and ground state.", "In our tests on oxides of divalent Mn or Ni, the gap in r²SCAN with a U was mostly too narrow, by up to 1.8 eV.", "r²SCAN+U can choose the wrong magnetic order, or give one to a crystal that really has none."], "caution": "Some of these results are doubtful; see the notes after them.", "values": {"infrared_active_lines": 75, "strongest_line_cm-1": 1282, "its_intensity_km_per_mol": 1133, "total_intensity_km_per_mol": 7179, "highest_polar_longitudinal_frequency_cm-1": 1369, "lines": [{"frequency_cm-1": 41, "symmetry": "A″ (∥ b)", "relative_intensity": 0, "raman_active": true, "kinetic_energy": "O 69%, S 19%"}, {"frequency_cm-1": 42, "symmetry": "A′ (⊥ b)", "relative_intensity": 0, "raman_active": true, "kinetic_energy": "O 60%, S 40%"}, {"frequency_cm-1": 48, "symmetry": "A″ (∥ b)", "relative_intensity": 2, "raman_active": true, "kinetic_energy": "O 49%, Mn 32%, S 19%"}, {"frequency_cm-1": 55, "symmetry": "A′ (⊥ b)", "relative_intensity": 3, "raman_active": true, "kinetic_energy": "Mn 51%, O 34%, S 15%"}, {"frequency_cm-1": 58, "symmetry": "A′ (⊥ b)", "relative_intensity": 0, "raman_active": true, "kinetic_energy": "O 62%, S 31%", "motion": "turns S₂O₇ groups"}, {"frequency_cm-1": 61, "symmetry": "A″ (∥ b)", "relative_intensity": 0, "raman_active": true, "kinetic_energy": "O 68%, S 27%", "motion": "shifts S₂O₇ groups"}, {"frequency_cm-1": 74, "symmetry": "A″ (∥ b)", "relative_intensity": 1, "raman_active": true, "kinetic_energy": "O 56%, S 37%", "motion": "shifts SO₂ groups"}, {"frequency_cm-1": 76, "symmetry": "A′ (⊥ b)", "relative_intensity": 0, "raman_active": true, "kinetic_energy": "O 63%, S 34%"}, {"frequency_cm-1": 85, "symmetry": "A″ (∥ b)", "relative_intensity": 1, "raman_active": true, "kinetic_energy": "O 60%, S 29%"}, {"frequency_cm-1": 88, "symmetry": "A′ (⊥ b)", "relative_intensity": 0, "raman_active": true, "kinetic_energy": "O 66%, S 25%"}, {"frequency_cm-1": 94, "symmetry": "A″ (∥ b)", "relative_intensity": 0, "raman_active": true, "kinetic_energy": "O 60%, S 26%"}, {"frequency_cm-1": 102, "symmetry": "A′ (⊥ b)", "relative_intensity": 0, "raman_active": true, "kinetic_energy": "O 89%"}, {"frequency_cm-1": 104, "symmetry": "A″ (∥ b)", "relative_intensity": 0, "raman_active": true, "kinetic_energy": "O 59%, Mn 21%, S 20%"}, {"frequency_cm-1": 114, "symmetry": "A″ (∥ b)", "relative_intensity": 0, "raman_active": true, "kinetic_energy": "O 78%, S 19%"}, {"frequency_cm-1": 118, "symmetry": "A′ (⊥ b)", "relative_intensity": 2, "raman_active": true, "kinetic_energy": "O 59%, S 27%"}, {"frequency_cm-1": 119, "symmetry": "A″ (∥ b)", "relative_intensity": 0, "raman_active": true, "kinetic_energy": "O 78%"}, {"frequency_cm-1": 123, "symmetry": "A′ (⊥ b)", "relative_intensity": 3, "raman_active": true, "kinetic_energy": "O 68%, S 19%"}, {"frequency_cm-1": 130, "symmetry": "A′ (⊥ b)", "relative_intensity": 0, "raman_active": true, "kinetic_energy": "O 70%, Mn 16%"}, {"frequency_cm-1": 136, "symmetry": "A″ (∥ b)", "relative_intensity": 0, "raman_active": true, "kinetic_energy": "O 69%, Mn 16%, S 15%"}, {"frequency_cm-1": 137, "symmetry": "A′ (⊥ b)", "relative_intensity": 0, "raman_active": true, "kinetic_energy": "O 94%"}, {"frequency_cm-1": 140, "symmetry": "A″ (∥ b)", "relative_intensity": 1, "raman_active": true, "kinetic_energy": "O 76%, S 18%"}, {"frequency_cm-1": 161, "symmetry": "A′ (⊥ b)", "relative_intensity": 2, "raman_active": true, "kinetic_energy": "O 77%"}, {"frequency_cm-1": 171, "symmetry": "A″ (∥ b)", "relative_intensity": 0, "raman_active": true, "kinetic_energy": "O 60%, Mn 20%, S 20%"}, {"frequency_cm-1": 179, "symmetry": "A′ (⊥ b)", "relative_intensity": 2, "raman_active": true, "kinetic_energy": "O 64%, S 30%"}, {"frequency_cm-1": 194, "symmetry": "A″ (∥ b)", "relative_intensity": 0, "raman_active": true, "kinetic_energy": "O 82%", "motion": "bends S₂O₇ groups"}, {"frequency_cm-1": 208, "symmetry": "A″ (∥ b)", "relative_intensity": 5, "raman_active": true, "kinetic_energy": "O 65%, S 28%"}, {"frequency_cm-1": 208, "symmetry": "A′ (⊥ b)", "relative_intensity": 0, "raman_active": true, "kinetic_energy": "O 86%", "motion": "bends S₂O₇ groups"}, {"frequency_cm-1": 223, "symmetry": "A″ (∥ b)", "relative_intensity": 5, "raman_active": true, "kinetic_energy": "O 69%, S 18%", "motion": "turns SO₂ groups"}, {"frequency_cm-1": 230, "symmetry": "A′ (⊥ b)", "relative_intensity": 3, "raman_active": true, "kinetic_energy": "O 63%, S 23%", "motion": "turns SO₂ groups"}, {"frequency_cm-1": 245, "symmetry": "A′ (⊥ b)", "relative_intensity": 17, "raman_active": true, "kinetic_energy": "Mn 47%, O 44%"}, {"frequency_cm-1": 252, "symmetry": "A″ (∥ b)", "relative_intensity": 0, "raman_active": true, "kinetic_energy": "O 45%, Mn 43%"}, {"frequency_cm-1": 259, "symmetry": "A″ (∥ b)", "relative_intensity": 9, "raman_active": true, "kinetic_energy": "O 50%, Mn 42%"}, {"frequency_cm-1": 259, "symmetry": "A′ (⊥ b)", "relative_intensity": 12, "raman_active": true, "kinetic_energy": "Mn 46%, O 46%"}, {"frequency_cm-1": 308, "symmetry": "A′ (⊥ b)", "relative_intensity": 0, "raman_active": true, "kinetic_energy": "O 88%", "motion": "bends S₂O₇ groups"}, {"frequency_cm-1": 310, "symmetry": "A″ (∥ b)", "relative_intensity": 0, "raman_active": true, "kinetic_energy": "O 86%", "motion": "bends S₂O₇ groups"}, {"frequency_cm-1": 324, "symmetry": "A″ (∥ b)", "relative_intensity": 0, "raman_active": true, "kinetic_energy": "O 81%, S 17%", "motion": "bends S₂O₇ groups"}, {"frequency_cm-1": 327, "symmetry": "A′ (⊥ b)", "relative_intensity": 0, "raman_active": true, "kinetic_energy": "O 80%, S 17%", "motion": "bends S₂O₇ groups"}, {"frequency_cm-1": 360, "symmetry": "A′ (⊥ b)", "relative_intensity": 0, "raman_active": true, "kinetic_energy": "O 91%", "motion": "bends S₂O₇ groups"}, {"frequency_cm-1": 376, "symmetry": "A″ (∥ b)", "relative_intensity": 0, "raman_active": true, "kinetic_energy": "O 90%", "motion": "bends S₂O₇ groups"}, {"frequency_cm-1": 442, "symmetry": "A′ (⊥ b)", "relative_intensity": 1, "raman_active": true, "kinetic_energy": "O 98%", "motion": "bends S₂O₇ groups"}, {"frequency_cm-1": 445, "symmetry": "A″ (∥ b)", "relative_intensity": 2, "raman_active": true, "kinetic_energy": "O 97%", "motion": "bends S₂O₇ groups"}, {"frequency_cm-1": 494, "symmetry": "A′ (⊥ b)", "relative_intensity": 8, "raman_active": true, "kinetic_energy": "O 90%", "motion": "bends S₂O₇ groups"}, {"frequency_cm-1": 494, "symmetry": "A″ (∥ b)", "relative_intensity": 2, "raman_active": true, "kinetic_energy": "O 91%", "motion": "bends S₂O₇ groups"}, {"frequency_cm-1": 522, "symmetry": "A′ (⊥ b)", "relative_intensity": 8, "raman_active": true, "kinetic_energy": "O 73%, S 27%", "motion": "bends SO₂ groups"}, {"frequency_cm-1": 526, "symmetry": "A″ (∥ b)", "relative_intensity": 2, "raman_active": true, "kinetic_energy": "O 73%, S 27%", "motion": "bends SO₂ groups"}, {"frequency_cm-1": 535, "symmetry": "A′ (⊥ b)", "relative_intensity": 42, "raman_active": true, "kinetic_energy": "O 50%, S 48%", "motion": "bends S₂O₇ groups"}, {"frequency_cm-1": 545, "symmetry": "A″ (∥ b)", "relative_intensity": 2, "raman_active": true, "kinetic_energy": "O 57%, S 41%", "motion": "bends S₂O₇ groups"}, {"frequency_cm-1": 548, "symmetry": "A′ (⊥ b)", "relative_intensity": 2, "raman_active": true, "kinetic_energy": "O 76%, S 23%", "motion": "bends S₂O₇ groups"}, {"frequency_cm-1": 553, "symmetry": "A″ (∥ b)", "relative_intensity": 4, "raman_active": true, "kinetic_energy": "O 71%, S 29%", "motion": "bends S₂O₇ groups"}, {"frequency_cm-1": 564, "symmetry": "A′ (⊥ b)", "relative_intensity": 6, "raman_active": true, "kinetic_energy": "O 77%, S 23%", "motion": "bends S₂O₇ groups"}, {"frequency_cm-1": 568, "symmetry": "A″ (∥ b)", "relative_intensity": 1, "raman_active": true, "kinetic_energy": "O 80%, S 20%", "motion": "bends S₂O₇ groups"}, {"frequency_cm-1": 590, "symmetry": "A′ (⊥ b)", "relative_intensity": 6, "raman_active": true, "kinetic_energy": "O 75%, S 23%", "motion": "bends S₂O₇ groups"}, {"frequency_cm-1": 596, "symmetry": "A″ (∥ b)", "relative_intensity": 0, "raman_active": true, "kinetic_energy": "O 77%, S 21%", "motion": "bends S₂O₇ groups"}, {"frequency_cm-1": 649, "symmetry": "A″ (∥ b)", "relative_intensity": 0, "raman_active": true, "kinetic_energy": "O 72%, S 27%", "motion": "bends S₂O₇ groups"}, {"frequency_cm-1": 649, "symmetry": "A′ (⊥ b)", "relative_intensity": 1, "raman_active": true, "kinetic_energy": "O 73%, S 26%", "motion": "bends S₂O₇ groups"}, {"frequency_cm-1": 730, "symmetry": "A′ (⊥ b)", "relative_intensity": 5, "raman_active": true, "kinetic_energy": "O 56%, S 44%", "motion": "stretches S–O symmetrically"}, {"frequency_cm-1": 733, "symmetry": "A″ (∥ b)", "relative_intensity": 4, "raman_active": true, "kinetic_energy": "O 57%, S 42%", "motion": "stretches S–O symmetrically"}, {"frequency_cm-1": 741, "symmetry": "A′ (⊥ b)", "relative_intensity": 61, "raman_active": true, "kinetic_energy": "O 90%", "motion": "stretches S–O antisymmetrically"}, {"frequency_cm-1": 748, "symmetry": "A″ (∥ b)", "relative_intensity": 10, "raman_active": true, "kinetic_energy": "O 88%", "motion": "stretches S–O antisymmetrically"}, {"frequency_cm-1": 1043, "symmetry": "A′ (⊥ b)", "relative_intensity": 21, "raman_active": true, "kinetic_energy": "O 96%", "motion": "stretches S–O symmetrically"}, {"frequency_cm-1": 1045, "symmetry": "A″ (∥ b)", "relative_intensity": 0, "raman_active": true, "kinetic_energy": "O 96%", "motion": "stretches S–O symmetrically"}, {"frequency_cm-1": 1095, "symmetry": "A″ (∥ b)", "relative_intensity": 4, "raman_active": true, "kinetic_energy": "O 84%, S 16%", "motion": "stretches S–O symmetrically"}, {"frequency_cm-1": 1104, "symmetry": "A′ (⊥ b)", "relative_intensity": 2, "raman_active": true, "kinetic_energy": "O 84%, S 16%", "motion": "stretches S–O symmetrically"}, {"frequency_cm-1": 1139, "symmetry": "A′ (⊥ b)", "relative_intensity": 8, "raman_active": true, "kinetic_energy": "O 76%, S 24%", "motion": "stretches S–O symmetrically"}, {"frequency_cm-1": 1143, "symmetry": "A″ (∥ b)", "relative_intensity": 15, "raman_active": true, "kinetic_energy": "O 76%, S 24%", "motion": "stretches S–O symmetrically"}, {"frequency_cm-1": 1169, "symmetry": "A′ (⊥ b)", "relative_intensity": 12, "raman_active": true, "kinetic_energy": "O 57%, S 43%", "motion": "stretches S–O antisymmetrically"}, {"frequency_cm-1": 1203, "symmetry": "A′ (⊥ b)", "relative_intensity": 89, "raman_active": true, "kinetic_energy": "O 56%, S 44%", "motion": "stretches S–O antisymmetrically"}, {"frequency_cm-1": 1204, "symmetry": "A″ (∥ b)", "relative_intensity": 80, "raman_active": true, "kinetic_energy": "O 55%, S 45%", "motion": "stretches S–O antisymmetrically"}, {"frequency_cm-1": 1234, "symmetry": "A″ (∥ b)", "relative_intensity": 4, "raman_active": true, "kinetic_energy": "O 57%, S 43%", "motion": "stretches S–O antisymmetrically"}, {"frequency_cm-1": 1282, "symmetry": "A′ (⊥ b)", "relative_intensity": 100, "raman_active": true, "kinetic_energy": "O 57%, S 43%", "motion": "stretches S–O antisymmetrically"}, {"frequency_cm-1": 1288, "symmetry": "A′ (⊥ b)", "relative_intensity": 2, "raman_active": true, "kinetic_energy": "O 56%, S 44%", "motion": "stretches S–O antisymmetrically"}, {"frequency_cm-1": 1294, "symmetry": "A″ (∥ b)", "relative_intensity": 10, "raman_active": true, "kinetic_energy": "O 56%, S 44%", "motion": "stretches S–O antisymmetrically"}, {"frequency_cm-1": 1306, "symmetry": "A″ (∥ b)", "relative_intensity": 10, "raman_active": true, "kinetic_energy": "O 57%, S 43%", "motion": "stretches S–O antisymmetrically"}, {"frequency_cm-1": 1345, "symmetry": "A′ (⊥ b)", "relative_intensity": 16, "raman_active": true, "kinetic_energy": "O 57%, S 43%", "motion": "stretches S–O antisymmetrically"}, {"frequency_cm-1": 1355, "symmetry": "A″ (∥ b)", "relative_intensity": 16, "raman_active": true, "kinetic_energy": "O 56%, S 44%", "motion": "stretches S–O antisymmetrically"}]}, "structure": {"cell": {"a": 15.583, "b": 7.318, "c": 9.073, "beta": 132.54}, "sites": [["Mn", "4a", 0, 0.2572, 0], ["S", "4a", 0.145, 0.4371, 0.8723], ["S", "4a", 0.2619, -0.0082, 0.8761], ["S", "4a", 0.3827, 0.436, 0.6676], ["O", "4a", 0.0468, 0.4455, 0.2202], ["O", "4a", 0.1232, 0.3341, 0.9813], ["O", "4a", 0.1415, 0.0675, 0.244], ["O", "4a", 0.2423, 0.4129, 0.5359], ["O", "4a", 0.1918, 0.3337, 0.806], ["O", "4a", 0.319, 0.0377, 0.3026], ["O", "4a", 0.4339, 0.3117, 0.8287], ["O", "4a", 0.4083, 0.3704, 0.2207], ["O", "4a", 0.3917, 0.3868, 0.5226]], "relaxed_in": "r²SCAN+U (U = 1.7 eV on Mn)", "starting_structure": "a calculated one from the Alexandria database"}, "ground_state": {"method": "r²SCAN+U", "program": "dft", "energy_above_hull_meV_per_atom": 35, "magnetic_order": "antiferromagnetic"}, "notes_on_the_results": {"notes": ["The second strongest line, at 1203 cm⁻¹, is 89% as strong as the strongest, so a small error could make them change places.", "The Born charges, as means over directions and each element's atoms, are 2.65 for Mn, 3.05 for S and −1.31 for O. A line's dipole needn't follow from the mean Born charges, since their principal values run from 2.12 to 3.04 for Mn, from 1.09 to 4.04 for S and from −3.15 to −0.33 for O.", "The remaining notes are on the crystal's structure and ground state.", "The crystal's relaxation moved far from the starting structure.", "Started from a learned potential's guess instead, DFT relaxes the crystal into another form, with space group Cc and 14.01 Å³ per atom, which is 11 meV per atom lower, and which the energy above the hull doesn't count."]}, "run_times": {"this_property": ["r²SCAN+U finite-difference Γ-point phonons with their ground state (26 atoms, 45 k-points, spin-polarised): 51 min on 16 vCPUs (Intel Xeon).", "r²SCAN+U single point with Berry-phase polarisation, 79 runs (26 atoms, 4×4×4 k-mesh, spin-polarised): 16 s to 1.8 min each on 16 vCPUs, summing to 57 min.", "HSE06 single point (26 atoms, 16 k-points, spin-polarised): 2.6 min on 16 vCPUs (Intel Xeon).", "HSE06 DFPT permittivity and Born charges with their ground state (26 atoms, 16 k-points, further k-points of its own for the field's response, spin-polarised): 12 min on 32 vCPUs (Intel Xeon).", "Together these used 36 vCPU-hours."]}}